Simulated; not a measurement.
{"formula": "Zr12Co5Bi", "space_group": "Immm", "property": "relaxed structure and formation energy", "method": {"name": "r²SCAN", "program": "dft", "known_error": "On magnetic metals in our tests, it missed measured formation enthalpies by 0.08 eV per atom and volumes by 2% on average. Its competing phases and elements may have used any of our builds. Put on one zero, their energies agreed within 0.13 meV per atom in nine of ten, but about one magnetic run in fifty ended in another state."}, "notes": ["A learned potential took the relaxation's first steps, and DFT finished it. No distortion of lower symmetry was looked for, except any that an order of spins or orbitals brings, so the crystal may be unstable against one.", "The values with spin–orbit coupling rest on a further run, with no atom moved and the spins started along c. All the others leave it out.", "The hull is built from a list of measured and predicted phases of these elements, in the same method. Most of those were relaxed by a learned potential and then loosely by DFT, which in a few left the potential's cell as it was.", "In our tests the cohesive energies of 22 transition metals missed by 0.4 eV per atom on average, and a compound carries its elements' errors in proportion.", "Without spin–orbit coupling, which lowers free atoms of Tl, Pb, Bi and Po, the cohesive energy is too high.", "The states at the Fermi level are averaged over about 0.1 eV.", "A label such as Zr1 counts that element's sites, in the structure's order.", "The formation energy is relative to ω-Zr (lower in r²SCAN than its usual form), ferromagnetic fcc Co (lower in r²SCAN than its usual form) and rhombohedral Bi.", "Our list of phases has no other structure of this formula, so none was compared.", "r²SCAN puts the magnetic metals Cr, Fe and Co too low in energy beside many of their compounds, so one that has been made can seem unstable, most of all where that element is among its competing phases. In our tests, the formation energies of CoSb, Co₂P, Zr₂Co, HfCo₂, FeGe, FeSi and Cr₃Si lay about 0.1 to 0.2 eV per atom above measured ones, but those of Pt's alloys with Cr or Fe (CrPt₃, FePt, FePt₃ and Fe₃Pt) lay about as far below.", "r²SCAN can give a metal moments that are too large, or that the real one lacks, and can choose the wrong order."], "structure": {"cell": {"a": 8.346, "b": 8.684, "c": 9.897}, "sites": [["Zr", "8l", 0, 0.1906, 0.2194], ["Zr", "8m", 0.3146, 0, 0.3217], ["Zr", "8n", 0.2925, 0.181, 0], ["Co", "2a", 0, 0, 0], ["Co", "4g", 0, 0.3411, 0], ["Co", "4j", 0.5, 0, 0.1254], ["Bi", "2c", 0.5, 0.5, 0]], "relaxed_in": "r²SCAN", "before_relaxation": {"source": "a calculated one from the Alexandria database", "space_group": "Immm", "cell": {"a": 8.43, "b": 8.546, "c": 9.943}, "sites": [["Zr", "8l", 0, 0.1876, 0.2209], ["Zr", "8m", 0.3134, 0, 0.3214], ["Zr", "8n", 0.2905, 0.1818, 0], ["Co", "2a", 0, 0, 0], ["Co", "4g", 0, 0.3434, 0], ["Co", "4j", 0.5, 0, 0.1252], ["Bi", "2c", 0.5, 0.5, 0]]}}, "values": {"formation_energy_eV_per_atom": -0.183, "energy_above_hull_meV_per_atom": 74, "cohesive_energy_eV_per_atom": 5.42, "band_gap_eV": 0.0, "states_at_fermi_level_per_eV_per_atom": 0.73, "unenhanced_sommerfeld_coefficient_mJ_per_K2_per_mol_of_atoms": 1.73, "density_g_per_cm3": 7.4, "volume_Å3_per_atom": 19.93, "magnetic_order": "ferrimagnetic", "kind_of_order_is_decided_in_this_method": true, "net_moment_μB_per_formula_unit": 3.97, "formation_energy_with_spin_orbit_eV_per_atom": -0.178, "band_gap_with_spin_orbit_eV": 0.0, "states_at_fermi_level_with_spin_orbit_per_eV_per_atom": 0.74, "dimensions_of_bonding": 3, "is_polar": false, "nearest_neighbours_Å": {"Co–Co": 2.48, "Zr–Co": 2.48, "Zr–Bi": 3.16}, "neighbours": {"Zr1": "3 Co (1 at 2.53, 1 at 2.73 and 1 at 3.10 Å, the nearest two 68° apart), 9 Zr at 3.13 to 3.46 Å and 1 Bi at 3.23 Å", "Zr2": "3 Co (1 at 2.48 and 2 at 2.72 Å), 10 Zr at 3.09 to 3.56 Å and 1 Bi at 3.16 Å", "Zr3": "4 Co (2 at 2.65, 1 at 2.81 and 1 at 2.90 Å), 10 Zr at 3.14 to 3.56 Å and 1 Bi at 3.27 Å", "Co1": "8 Zr (4 at 2.73 and 4 at 2.90 Å) and 2 Co at 2.96 Å", "Co2": "8 Zr (2 at 2.53, 4 at 2.72 and 2 at 2.81 Å) and 2 Co at 2.76 and 2.96 Å", "Co3": "1 Co at 2.48 Å and 8 Zr (2 at 2.48, 4 at 2.65 and 2 at 3.10 Å)", "Bi": "12 Zr (4 at 3.16, 4 at 3.23 and 4 at 3.27 Å) [icosahedron]"}, "lowest_mixture_of_other_formulas": [{"formula": "ZrCo", "space_group": "Pm-3m", "share_of_atoms": 0.5, "formation_energy_eV_per_atom": -0.318, "structure_is_from": "the Materials Project"}, {"formula": "Zr6CoBi2", "space_group": "P-62m", "share_of_atoms": 0.25, "formation_energy_eV_per_atom": -0.396, "structure_is_from": "the Materials Project"}, {"formula": "Zr", "share_of_atoms": 0.25}], "energy_above_that_mixture_meV_per_atom": 74}, "run_times": {"relaxation_and_ground_state": ["The learned potential PET-OMat, first guess at the structure, which DFT may not use (18 atoms): 10 s on 4 vCPUs (AMD EPYC).", "r²SCAN single point (18 atoms, 3×3×3 k-mesh, spin-polarised): 97 s on 4 vCPUs (Intel Xeon).", "r²SCAN single point (36 atoms, 64 k-points, spin-polarised, light settings): 3.2 min on 16 vCPUs (Intel Xeon).", "r²SCAN relaxation, 2 runs (spin-polarised, 6 steps): 43 s (18 atoms, 5×5×5 k-mesh) and 94 s (36 atoms, 54 k-points) on 16 vCPUs (Intel Xeon).", "r²SCAN single point (18 atoms, 5×5×5 k-mesh, light settings): 41 s on 4 vCPUs (Intel Xeon).", "r²SCAN single point, 25 runs (spin-polarised): from 29 s (18 atoms, 5×5×5 k-mesh, light settings) to 3.6 min (36 atoms, 64 k-points, light settings) on 16 vCPUs (Intel Xeon), summing to 40 min.", "r²SCAN single point with band energies (18 atoms, 256 k-points, bands at 153 k-points, spin-polarised): 97 s on 16 vCPUs (Intel Xeon).", "r²SCAN single point with density of states (18 atoms, 4×4×4 k-mesh, 8×8×8 k-mesh for the density of states, spin-polarised): 32 s on 16 vCPUs (Intel Xeon).", "r²SCAN+SOC single point with density of states (18 atoms, 4×4×4 k-mesh, 8×8×8 k-mesh for the density of states): 2.9 min on 16 vCPUs (Intel Xeon).", "Together these used 14 vCPU-hours."]}}